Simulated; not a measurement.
{"formula": "ZrOF2", "space_group": "Pca2_1", "property": "relaxed structure and formation energy", "method": {"name": "r²SCAN+rVV10", "program": "dft", "known_error": "On layered crystals in our tests, it missed measured formation enthalpies by 0.08 eV per atom and volumes by 1.9% on average; but in 131 F-rich crystals, r²SCAN+rVV10, mostly without a U, made every volume smaller than the measured one, by 6% on average. Its competing phases and elements may have used any of our builds. Put on one zero, their energies agreed within 0.13 meV per atom in nine of ten, but about one magnetic run in fifty ended in another state."}, "notes": ["The hull is built from a list of measured and predicted phases of these elements, in the same method. Most of those were relaxed by a learned potential and then loosely by DFT, which in a few left the potential's cell as it was.", "In our tests the cohesive energies of 22 transition metals missed by 0.4 eV per atom on average, and a compound carries its elements' errors in proportion.", "A label such as F1 counts that element's sites, in the structure's order.", "Our list of phases has no other structure of this formula, so none was compared.", "The gap of a halide in r²SCAN+rVV10 is typically 25 to 35% too narrow, by our tests."], "caution": "Some of these results are doubtful; see the notes after them.", "values": {"formation_energy_eV_per_atom": -3.928, "energy_above_hull_meV_per_atom": 52, "cohesive_energy_eV_per_atom": 6.58, "band_gap_eV": 4.75, "gap_is_direct": false, "least_direct_gap_eV": 4.83, "density_g_per_cm3": 4.92, "volume_Å3_per_atom": 12.25, "magnetic_order": "none", "dimensions_of_bonding": 2, "is_polar": true, "nearest_neighbours_Å": {"Zr–O": 2.03, "Zr–F": 2.07}, "neighbours": {"Zr": "3 O (1 at 2.03, 1 at 2.11 and 1 at 2.19 Å) and 4 F at 2.07 to 2.16 Å", "O": "3 Zr (1 at 2.03, 1 at 2.11 and 1 at 2.19 Å)", "F1": "2 Zr at 2.07 and 2.16 Å (109° apart)", "F2": "2 Zr at 2.09 and 2.14 Å (129° apart)"}, "shortest_distances_of_other_pairs_Å": {"Zr–Zr": 3.45}, "lowest_mixture_of_other_formulas": [{"formula": "ZrF4", "space_group": "P2_1/c", "share_of_atoms": 0.625, "formation_energy_eV_per_atom": -4.088, "structure_is_from": "the Materials Project"}, {"formula": "ZrO2", "space_group": "P2_1/c", "share_of_atoms": 0.375, "formation_energy_eV_per_atom": -3.802, "structure_is_from": "the Materials Project"}], "energy_above_that_mixture_meV_per_atom": 52}, "structure": {"cell": {"a": 5.267, "b": 7.444, "c": 4.997}, "sites": [["Zr", "4a", 0.0247, 0.1815, 0], ["O", "4a", 0.1449, 0.0388, 0.3427], ["F", "4a", 0.1831, 0.3361, 0.6978], ["F", "4a", 0.2063, 0.7037, 0.7941]], "relaxed_in": "r²SCAN+rVV10", "before_relaxation": {"source": "a calculated one from the Open Quantum Materials Database", "space_group": "Pca2_1", "cell": {"a": 5.224, "b": 7.15, "c": 4.98}, "sites": [["Zr", "4a", 0.0216, 0.1903, 0], ["O", "4a", 0.1513, 0.0379, 0.3357], ["F", "4a", 0.1745, 0.3491, 0.6859], ["F", "4a", 0.1945, 0.6886, 0.8134]]}}, "notes_on_the_results": {"notes": ["DFT reaches this structure both by itself and after a learned potential has taken the relaxation's first steps. No distortion of lower symmetry was looked for, except any that an order of spins or orbitals brings, so the crystal may be unstable against one.", "In a separate calculation of its elastic constants at 0 K, a strain lowered the structure's energy, so it came out mechanically unstable. These values are for it undistorted.", "Through its 3 O and 4 F, Zr shares edges with 2 Zr, and corners with 6 Zr.", "The strongest bonds, judged by their lengths, form layers, and the shortest contact between those is F–F at 2.78 Å.", "The formation energy is relative to ω-Zr (lower in r²SCAN+rVV10 than its usual form), O₂ molecules and F₂ molecules.", "The relaxed crystal is itself among the listed phases, one from OQMD.", "No moments survive from a start with parallel spins.", "The band gap is indirect, from Γ to a point near k = (0.16, 0.02, 0.37). The least direct gap lies at Γ. Here k is in the reciprocal axes of the conventional cell."]}, "run_times": {"relaxation_and_ground_state": ["The learned potential PET-MAD, first guess at the structure, which DFT may not use (16 atoms): 18 s on 4 vCPUs (AMD EPYC).", "r²SCAN+rVV10 single point, 2 runs (16 atoms, spin-polarised): 21 s (75 k-points) and 23 s (72 k-points) on 4 vCPUs (AMD EPYC).", "r²SCAN+rVV10 relaxation, 2 runs (16 atoms): 12 s (75 k-points, 8 steps) and 12 s (200 k-points, 2 steps) on 16 vCPUs (AMD EPYC).", "r²SCAN+rVV10 relaxation, 2 runs (16 atoms, 36 k-points): 10 s (3 steps) and 23 s (7 steps) on 4 vCPUs (AMD EPYC).", "r²SCAN+rVV10 single point with band energies (16 atoms, 75 k-points, bands at 91 k-points): 13 s on 16 vCPUs (AMD EPYC).", "r²SCAN+rVV10 single point with band energies, 2 runs (16 atoms, 75 k-points): 13 s (bands at 21 k-points) and 17 s (bands at 17 k-points) on 4 vCPUs (AMD EPYC).", "Together these used 18 vCPU-minutes."]}}